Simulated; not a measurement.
{"formula": "Mg2ScO2(PO4)", "space_group": "C2/c", "property": "spin–orbit splittings at the band edges", "method": {"name": "r²SCAN with spin–orbit coupling", "program": "dft", "known_error": "In our tests on 11 semiconductors with no atom heavier than tellurium, r²SCAN's split-off energies were typically 5% under the measured ones (in Carrier and Wei, arXiv:cond-mat/0403409), while its gaps are usually too narrow, and its spin splittings have had only one test against measurement (Sakano et al., arXiv:1205.3005)."}, "notes": ["The bands, and so the gap, were made self-consistent with spin–orbit coupling, with no atom moved.", "The crystal has an inversion, which with time reversal keeps every level twofold, so no band's spins are split.", "Coordinates of k are in the reciprocal axes of the conventional cell.", "The remaining notes are on the crystal's structure and ground state.", "The gap in r²SCAN is typically 20 to 30% too narrow, by our tests."], "values": {"r²SCAN_gap_without_the_coupling_eV": 5.31, "r²SCAN_gap_with_the_coupling_eV": 5.31, "valence_top_at": "near k = (0, 0.4, 0)", "conduction_bottom_at": "zone-boundary point k = (1, 0, 0)", "valence_spin_splitting_meV": 0, "valence_spin_splitting_coefficient_α_eV_Å": 0, "conduction_spin_splitting_meV": 0, "conduction_spin_splitting_coefficient_α_eV_Å": 0}, "structure": {"cell": {"a": 11.115, "b": 6.501, "c": 6.567, "beta": 105.45}, "sites": [["Mg", "8f", 0.2238, 0.0874, 0.1314], ["Sc", "4e", 0, 0.7736, 0.25], ["P", "4e", 0, 0.3295, 0.25], ["O", "8f", 0.0374, 0.1907, 0.0884], ["O", "8f", 0.1055, 0.4752, 0.3603], ["O", "8f", 0.1808, 0.1346, 0.8105]], "relaxed_in": "r²SCAN", "starting_structure": "a calculated one from the Alexandria database"}, "ground_state": {"method": "r²SCAN", "program": "dft", "energy_above_hull_meV_per_atom": 81, "magnetic_order": "none"}, "notes_on_the_results": {"notes": ["Without the coupling, neither edge is a threefold level that lies clear of the other bands, so no split-off energy is given."]}, "run_times": {"this_property": ["r²SCAN+SOC single point with band energies (20 atoms, 48 k-points, with a search for the band edges over many further k-points): 19 s on 16 vCPUs (AMD EPYC)."]}}